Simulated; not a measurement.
{"formula": "ScZr2NbZn8", "space_group": "R3m", "property": "orbital make-up of the electronic states", "method": {"name": "r²SCAN, with Löwdin's projections of the states", "program": "our DFT code", "known_error": "In our tests on 61 crystals, our DFT code and VASP agreed within 0.05 eV on a centre and 1 point on a share nine times in ten, but another choice of orbitals often changes a share by 10 to 60% of itself, and typically moves a centre by 0.1 eV, or by 0.3 for an early metal's d and 0.7 for a metal's p."}, "notes": ["Our DFT code projects the states on free atoms' orbitals, made orthogonal by Löwdin's method, and our own script averages over energy, so counts and shares are approximate.", "A shell's centre is the mean energy of the middle 80% of its filled states, over all its element's atoms, and its marks are the means around their 10% and 90% points. Its count includes its share of the bonds, so a formally empty shell has one too.", "In our tests against measurement (in arXiv:1505.05245 and arXiv:2007.11150), r²SCAN put the d states of Zn and Cd 1.6 to 3.2 eV too high.", "Energies are from the Fermi level, and states are counted down to −17 eV. A shell may have gaps between its marks, so its centre is a mean and needn't be a level. Weight in a distant band can pull a mark far out, and the centre too.", "Densities of states are of both spins, and are converged to about 5%, except beside narrow peaks and in dips. Those at the Fermi level are averaged over about 0.1 eV, so beside a steep edge they take in its tail.", "The rest of the states lies in shells that aren't named, such as most elements' outer s, or in no orbital, as between the atoms. Most metals' empty p shells aren't projected on, so their neighbours' counts and shares take in part of that weight.", "The d shell of Sc is wide enough to take in part of the neighbours' states, so its weight in the filled states and at the Fermi level can be too high.", "The remaining notes are on the crystal's structure and ground state.", "r²SCAN can give a metal moments that are too large, or that the real one lacks, and can choose the wrong order."], "caution": "The crystal's structure or ground state is in some doubt; see the notes after the results.", "structure": {"cell": {"a": 5.139, "c": 25.337}, "sites": [["Sc", "3a", 0, 0, 0], ["Zr", "3a", 0, 0, 0.1275], ["Zr", "3a", 0, 0, 0.6216], ["Nb", "3a", 0, 0, 0.4977], ["Zn", "3a", 0, 0, 0.3119], ["Zn", "3a", 0, 0, 0.8123], ["Zn", "9b", 0.166, 0.834, 0.3959], ["Zn", "9b", 0.1667, 0.8333, 0.8948]], "relaxed_in": "r²SCAN", "starting_structure": "a calculated one, made by putting other elements into a structure from the Materials Project or the Crystallography Open Database and relaxing it with the learned potential PET-OMat"}, "values": {"filled_shells": {"Sc 3d": {"electrons_per_atom": 2.2, "centre_eV": -1.26, "lower_mark_eV": -5.1, "upper_mark_eV": -0.2}, "Zr 4d": {"electrons_per_atom": 3.6, "centre_eV": -1.58, "lower_mark_eV": -5.3, "upper_mark_eV": -0.3}, "Nb 4d": {"electrons_per_atom": 4.8, "centre_eV": -1.45, "lower_mark_eV": -4.7, "upper_mark_eV": -0.3}, "Zn 3d": {"electrons_per_atom": 9.9, "centre_eV": -7.38, "lower_mark_eV": -8.0, "upper_mark_eV": -6.9}}, "states_at_the_fermi_level_per_eV_per_atom": 0.44, "mean_states_per_eV_per_atom_in_ranges_from_the_fermi_level": {"−1.5 to 0 eV": 0.7, "−0.3 to 0 eV": 0.67, "0 to 0.3 eV": 0.47, "0 to 1.5 eV": 0.45}, "shares_at_the_fermi_level_percent": {"Zr 4d": 34, "Nb 4d": 20, "Sc 3d": 15, "Zn 3d": 2, "the rest": 29}, "states_at_the_fermi_level_per_eV_per_atom_of_its_element": {"Sc 3d": 0.8, "Zr 4d": 0.89, "Nb 4d": 1.05, "Zn 3d": 0.011}}, "ground_state": {"method": "r²SCAN", "program": "our DFT code", "energy_above_hull_meV_per_atom": 30, "magnetic_order": "antiferromagnetic", "kind_of_order_is_decided_in_this_method": false}, "notes_on_the_results": {"notes": ["Within 1.5 eV of the Fermi level the density of states, per eV and atom and averaged over about 0.1 eV, is highest (0.80) at −0.25 eV. It stays above half of that from −1.88 to +0.97 eV, which reaches beyond those 1.5 eV. Within 1.5 eV of the Fermi level it is lowest (0.32) at the upper end of that range.", "The remaining notes are on the crystal's structure and ground state.", "The magnetic order is undecided, since the lowest states are too close to rank with confidence."]}, "run_times": {"this_property": ["Our DFT code, r²SCAN single point with density of states (24 atoms, 8×8×8 k-mesh, 15×15×15 k-mesh for the density of states, spin-polarised): 15 min on 16 vCPUs (AMD EPYC)."]}}